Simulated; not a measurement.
{"formula": "Bi4InS7", "space_group": "Cm", "property": "surface energy and work function", "of": {"face": "(0 1 0)", "termination": "Bi4InS7, with Bi4InS7 at 2.00 Å beneath it as cut"}, "method": {"name": "r²SCAN+rVV10 on a slab", "program": "dft", "known_error": "In our r²SCAN tests, work functions were 0.2 eV too low on average and up to 0.7 (37 faces of 16 crystals), and five elements' mean surface energies within 21% of measurement; compounds' are untested."}, "notes": ["The surface stress is rough: in our test on one face of a metal, it went from 0.8 to 1.9 N/m with the mesh and the thickness.", "The slab is bare and stoichiometric. A learned potential (PET-OMat) chose its cut and starting positions, from which r²SCAN+rVV10 relaxed it, with its middle held. A reconstruction may have been missed, and no other thickness was tried.", "The values leave out spin–orbit coupling."], "caution": "The crystal's structure or ground state is in some doubt; see the notes after the results.", "structure": {"cell": {"a": 13.053, "b": 4.005, "c": 11.845, "beta": 106.65}, "sites": [["Bi", "2a", 0, 0, 0], ["Bi", "2a", 0.1371, 0, 0.4356], ["Bi", "2a", 0.31, 0, 0.1662], ["Bi", "2a", 0.6808, 0, 0.7956], ["In", "2a", 0.8965, 0, 0.5655], ["S", "2a", 0.0381, 0, 0.7762], ["S", "2a", 0.2925, 0, 0.6407], ["S", "2a", 0.3421, 0, 0.9469], ["S", "2a", 0.5211, 0, 0.5226], ["S", "2a", 0.6606, 0, 0.0318], ["S", "2a", 0.7522, 0, 0.3614], ["S", "2a", 0.9603, 0, 0.2151]], "relaxed_in": "r²SCAN+rVV10", "starting_structure": "a calculated one from the Alexandria database", "slab": {"atoms": 72, "thickness_A": 12.0, "surface_cell": {"a": 11.85, "b": 13.05, "gamma": 73.3}}}, "values": {"surface_energy_J_per_m2": 0.41, "work_function_eV": 4.37, "tensile_surface_stress_averaged_over_directions_N_per_m": 0.8, "outer_atoms_move_out_from_slab_middle_A": {"S": {"least": -0.2, "greatest": 0.55}, "In": -0.35, "Bi": {"least": -0.16, "greatest": 0.3}}}, "ground_state": {"method": "r²SCAN+rVV10", "program": "dft", "energy_above_hull_meV_per_atom": 76, "magnetic_order": "none"}, "notes_on_the_results": {"notes": ["The cut breaks 10.8 Bi–S (2.70 to 3.08 Å) and 2.7 In–S (2.71 to 2.72 Å) bonds per nm², besides 2.7 Bi–S (3.31 to 3.32 Å) contacts, for the two new faces together.", "The remaining notes are on the crystal's structure and ground state.", "The crystal's relaxation moved far from the starting structure.", "The ground state's Fermi level lies about 0.6 eV above a gap of about 1.1 eV, with 1 electron between them for every 12 atoms."]}, "run_times": {"this_property": ["The learned potential PET-OMat, first guess at the structure, which DFT may not use (12 atoms): 9 s on 4 vCPUs (Intel Xeon).", "The learned potential PET-OMat, screening and relaxations of candidate slabs, 3 runs (at most 112 atoms): from 51 s (1 face) to 7.2 min (15 faces) on 16 vCPUs, summing to 9.3 min.", "r²SCAN+rVV10 relaxation in a fixed cell, 3 runs (cell with vacuum): from 4 s (12 atoms, 81 k-points, 7 steps) to 8 s (48 atoms, 20 k-points, 8 steps) on one H100 GPU, summing to 16 s.", "r²SCAN+rVV10 relaxation in a fixed cell, 2 runs (cell with vacuum): 1.9 min (72 atoms, 12 k-points, 11 steps) and 2.3 min (48 atoms, 20 k-points, 9 steps) on 16 vCPUs.", "r²SCAN+rVV10 single point, 6 runs: from 16 s (12 atoms, 112 k-points, cell with vacuum) to 75 s (48 atoms, 35 k-points, cell with vacuum) on 16 vCPUs, summing to 4.8 min.", "r²SCAN+rVV10 single point (12 atoms, 112 k-points, cell with vacuum): 68 s on 4 vCPUs (Intel Xeon 6975P-C).", "r²SCAN+rVV10 single point (24 atoms, 385 k-points): 6 s on one H100 GPU.", "r²SCAN+rVV10 single point with band energies, 2 runs (48 atoms, 35 k-points, bands at 14 k-points, cell with vacuum): 88 s to 1.7 min each on 16 vCPUs (Intel Xeon).", "Together these used 5.8 vCPU-hours and 23 s of an H100.", "These runs were for 5 cuts of its faces together."]}}